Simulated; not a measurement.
{"formula": "Pr3Si2S8Br", "space_group": "C2/c", "property": "electronic permittivity and Born charges", "method": {"name": "HSE06 perturbation theory, with the ions held, on the structure from r²SCAN", "program": "our DFT code", "known_error": "In our tests of HSE06 on 19 crystals without moments, the electronic permittivity was typically 2% from the measured one, and at worst 35% too low, but no tested crystal had 4f in the core."}, "notes": ["The indices and the reflectance, at normal incidence, hold well below the gap and above the vibrations, and the polarisability is by Clausius and Mossotti's relation. A single permittivity is a mean over directions, and the single index and the reflectance follow from the mean electronic permittivity. The principal indices are listed lowest first, and the birefringence is their spread.", "Tensors have x along a and y in the plane of a and b, and a Born tensor is that of the atom at its site's listed position, with a row for each direction of the field. An element's sites are numbered in the structure's order.", "The structure's stability wasn't tested in HSE06.", "The remaining notes are on the crystal's structure and ground state.", "Pr is calculated as trivalent, with its 4f electrons held in the core, so their moment and levels are left out. Its PAW file is pslibrary's, regenerated with an added f projector that was set by agreement with VASP.", "The gap in r²SCAN is usually too narrow, but the 4f levels that are left out, above all Pr's and Tb's, can really lie inside a wide gap, and make the real one narrower still."], "structure": {"cell": {"a": 15.831, "b": 7.786, "c": 11.005, "beta": 97.21}, "sites": [["Pr", "4e", 0, 0.1073, 0.25], ["Pr", "8f", 0.1952, 0.379, 0.6844], ["Si", "8f", 0.1602, 0.034, 0.0305], ["S", "8f", 0.0668, 0.1546, 0.5495], ["S", "8f", 0.1459, 0.2467, 0.1448], ["S", "8f", 0.1487, 0.0946, 0.842], ["S", "8f", 0.2169, 0.4287, 0.4155], ["Br", "4e", 0, 0.5047, 0.25]], "relaxed_in": "r²SCAN", "starting_structure": "a measured one from the Crystallography Open Database"}, "values": {"electronic_permittivity": 5.38, "refractive_index": 2.32, "principal_refractive_indices": [2.298, 2.302, 2.36], "birefringence": 0.062, "reflectance_below_the_gap": 0.158, "electronic_polarisability_Å3_per_formula_unit": 47.7, "electronic_permittivity_tensor": [[5.3, 0, -0.02], [0, 5.28, 0], [-0.02, 0, 5.57]], "born_charges_e": [{"site": "Pr1", "mean": 3.98, "tensor": [[4.98, 0, -0.17], [0, 3.03, 0], [-0.03, 0, 3.93]]}, {"site": "Pr2", "mean": 4.01, "tensor": [[3.46, 0.39, 0.01], [0.26, 4.56, 0.32], [-0.13, 0.03, 4.02]]}, {"site": "Si", "mean": 2.7, "tensor": [[2.26, 0.06, -0.16], [-0.37, 2.42, 0.28], [-0.06, 0.18, 3.41]]}, {"site": "S1", "mean": -1.95, "tensor": [[-1.92, -0.14, -0.16], [-0.17, -1.81, -0.15], [-0.22, -0.18, -2.13]]}, {"site": "S2", "mean": -2.02, "tensor": [[-1.83, -0.22, 0.11], [-0.16, -2.44, -0.63], [0.17, -0.52, -1.78]]}, {"site": "S3", "mean": -2.01, "tensor": [[-1.83, -0.29, 0.13], [-0.18, -1.58, 0.39], [0.11, 0.49, -2.63]]}, {"site": "S4", "mean": -1.95, "tensor": [[-1.57, -0.25, 0], [-0.3, -1.73, 0.14], [0.02, 0.17, -2.54]]}, {"site": "Br", "mean": -1.53, "tensor": [[-2.12, 0, 0.3], [0, -1.85, 0], [0.23, 0, -0.64]]}]}, "ground_state": {"method": "r²SCAN", "program": "our DFT code", "energy_above_hull_meV_per_atom": 0, "magnetic_order_without_4f_moments": "none"}, "notes_on_the_results": {"notes": ["The field's first k-mesh was too coarse, so HSE06's response is from a finer one."]}, "run_times": {"this_property": ["Our DFT code, HSE06 single point (28 atoms, 6 k-points): 1.9 min on 16 vCPUs (AMD EPYC).", "Our DFT code, HSE06 DFPT permittivity and Born charges with their ground state, 2 runs (28 atoms): 13 min (6 k-points) and 22 min (18 k-points) on 32 vCPUs (AMD EPYC).", "Our DFT code, r²SCAN DFPT permittivity and Born charges with their ground state, 2 runs (28 atoms): 97 s (6 k-points) and 8.6 min (18 k-points, 144-point k-mesh for the field's response in a reduced basis) on 16 vCPUs (AMD EPYC).", "Together these used 22 vCPU-hours."]}}